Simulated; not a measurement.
{"formula": "Nb6OsPt", "space_group": "Pm-3", "property": "orbital make-up of the electronic states", "method": {"name": "r²SCAN, with Löwdin's projections of the states", "program": "our DFT code", "known_error": "In our tests on 61 crystals, our DFT code and VASP agreed within 0.05 eV on a centre and 1 point on a share nine times in ten, but another choice of orbitals often changes a share by 10 to 60% of itself, and typically moves a centre by 0.1 eV, or by 0.3 for an early metal's d and 0.7 for a metal's p."}, "notes": ["Our DFT code projects the states on free atoms' orbitals, made orthogonal by Löwdin's method, and our own script averages over energy, so counts and shares are approximate.", "A shell's centre is the mean energy of the middle 80% of its filled states, over all its element's atoms, and its marks are the means around their 10% and 90% points. Its count includes its share of the bonds, so a formally empty shell has one too.", "Energies are from the Fermi level, and states are counted down to −12 eV, or −17 for Nb 4d. A shell may have gaps between its marks, so its centre is a mean and needn't be a level. Weight in a distant band can pull a mark far out, and the centre too.", "Densities of states are of both spins, and are converged to about 5%, except beside narrow peaks and in dips. Those at the Fermi level are averaged over about 0.1 eV, so beside a steep edge they take in its tail.", "The rest of the states lies in shells that aren't named, such as most elements' outer s, or in no orbital, as between the atoms. Most metals' empty p shells aren't projected on, so their neighbours' counts and shares take in part of that weight.", "These states are calculated without spin–orbit coupling, which would split Os 5d and Pt 5d."], "values": {"filled_shells": {"Nb 4d": {"electrons_per_atom": 4.2, "centre_eV": -2.31, "lower_mark_eV": -4.8, "upper_mark_eV": -0.6}, "Os 5d": {"electrons_per_atom": 6.8, "centre_eV": -2.88, "lower_mark_eV": -4.1, "upper_mark_eV": -1.1}, "Pt 5d": {"electrons_per_atom": 8.7, "centre_eV": -4.39, "lower_mark_eV": -5.1, "upper_mark_eV": -2.4}}, "states_at_the_fermi_level_per_eV_per_atom": 0.57, "mean_states_per_eV_per_atom_in_ranges_from_the_fermi_level": {"−1.5 to 0 eV": 0.96, "−0.3 to 0 eV": 0.58, "0 to 0.3 eV": 0.72, "0 to 1.5 eV": 0.89}, "shares_at_the_fermi_level_percent": {"Nb 4d": 78, "Pt 5d": 9, "Os 5d": 4, "the rest": 8}, "states_at_the_fermi_level_per_eV_per_atom_of_its_element": {"Nb 4d": 0.6, "Os 5d": 0.2, "Pt 5d": 0.43}}, "structure": {"cell": {"a": 5.16}, "sites": [["Nb", "6f", 0.2473, 0, 0.5], ["Os", "1a", 0, 0, 0], ["Pt", "1b", 0.5, 0.5, 0.5]], "relaxed_in": "r²SCAN", "starting_structure": "a calculated one, made by putting other elements into a structure from the Materials Project or the Crystallography Open Database and relaxing it with the learned potential PET-OMat"}, "ground_state": {"method": "r²SCAN", "program": "our DFT code", "energy_above_hull_meV_per_atom": 0, "magnetic_order": "none"}, "notes_on_the_results": {"notes": ["Within 1.5 eV of the Fermi level the density of states, per eV and atom and averaged over about 0.1 eV, is highest (1.34) at −1.40 eV. It stays above half of that from −2.38 to −0.58 eV, which reaches beyond those 1.5 eV. Within 1.5 eV of the Fermi level it is lowest (0.54) at −0.10 eV."]}, "run_times": {"this_property": ["Our DFT code, r²SCAN single point with density of states (8 atoms, 7×7×7 k-mesh, 13×13×13 k-mesh for the density of states): 37 s on 4 vCPUs (Intel Xeon)."]}}